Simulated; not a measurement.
{"formula": "Ti5VC5", "space_group": "C2/m", "property": "plasma frequency and Fermi velocity", "method": {"name": "r²SCAN", "program": "The DFT code and BoltzTraP2 26.3.1", "known_error": "In our tests on 28 metals, its plasma frequencies missed the measured ones by 13% in the median and were mostly too high, most of all in the magnets Fe and FeSn, at 1.7 and 2.6 times the measured."}, "notes": ["BoltzTraP2 interpolated the bands from 3644 irreducible k-points. The sums over the Fermi surface are at 300 K, without spin–orbit coupling. The plasma frequency is Drude's, unscreened. All electrons are taken to have one mean free path λ, which isn't calculated. Correlations that make electrons heavier are left out."], "structure": {"cell": {"a": 9.571, "b": 4.285, "c": 6.08, "beta": 108.56}, "sites": [["Ti", "2a", 0, 0, 0], ["Ti", "4i", 0.323, 0, 0.1719], ["Ti", "4i", 0.3301, 0, 0.6537], ["V", "2c", 0, 0, 0.5], ["C", "2d", 0, 0.5, 0.5], ["C", "4i", 0.1652, 0, 0.3339], ["C", "4i", 0.1649, 0, 0.832]], "relaxed_in": "r²SCAN", "starting_structure": "a calculated one from the Alexandria database"}, "values": {"plasma_frequency_eV": 3.21, "rms_fermi_velocity_1e5_m_per_s": 3.4, "resistivity_times_mean_free_path_1e-16_ohm_m2": 17.3, "lowest_plasma_frequency_eV": 3.18, "highest_plasma_frequency_eV": 3.26, "resistivity_times_mean_free_path_along_best_axis_1e-16_ohm_m2": 16.7, "resistivity_times_mean_free_path_along_worst_axis_1e-16_ohm_m2": 17.8}, "ground_state": {"method": "r²SCAN", "program": "dft", "energy_above_hull_meV_per_atom": 75, "magnetic_order": "none"}, "notes_on_the_results": {"notes": ["The plasma frequency is 3.26 eV at 15° from [10−1], 3.21 along b and 3.18 at 12° from [101], with a root mean square of 3.21. On their own k-mesh, these sums have 0.37 states per eV and atom at the Fermi level.", "The resistivity times λ is 16.7 × 10⁻¹⁶ Ω m² at 5° from c, 17.5 at 5° from the normal to the bc plane and 17.8 along b, with a harmonic mean of 17.3."]}, "run_times": {"this_property": ["r²SCAN single point with band energies, 8 runs (11 atoms, 432 k-points): from 12 s (bands at 472 k-points) to 28 s (bands at 1,822 k-points) on 16 vCPUs (AMD EPYC), summing to 2.3 min.", "BoltzTraP2, band interpolation and Boltzmann transport, 3 runs (11 atoms, 5 bands): from 3 s (168 irreducible k-points) to 5 s (1,171 irreducible k-points) on 4 vCPUs (AMD EPYC), summing to 11 s.", "BoltzTraP2, band interpolation and Boltzmann transport (11 atoms, 5 bands, 3,644 irreducible k-points): 31 s on 32 vCPUs (AMD EPYC).", "Together these used 54 vCPU-minutes."]}}